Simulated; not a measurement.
{"formula": "HfH2Se", "space_group": "R3m", "property": "effective masses", "method": {"name": "r²SCAN without spin–orbit coupling or phonons, as the bare bands' conductivity masses, averaged over each edge's carriers at 300 K", "program": "The DFT code and BoltzTraP2 26.3.1", "known_error": "In our tests against HSE06 with spin–orbit coupling, r²SCAN's mean masses were 8% off for the electrons of 12 semiconductors and 13% off for the holes of nine, which were mostly too light."}, "notes": ["A carrier's mass is the harmonic mean over directions.", "The distance to the next band is the least at one k-point, among the states within 0.1 eV of the edge.", "Coordinates of k are in the reciprocal axes of the conventional cell.", "The remaining notes are on the crystal's structure and ground state.", "With spin–orbit coupling a gap in r²SCAN is usually too narrow, so it needn't be nearer the real one than the gap without."], "structure": {"cell": {"a": 3.474, "c": 13.732}, "sites": [["Hf", "3a", 0, 0, 0], ["H", "3a", 0, 0, 0.3126], ["H", "3a", 0, 0, 0.6118], ["Se", "3a", 0, 0, 0.7974]], "relaxed_in": "r²SCAN", "starting_structure": "a calculated one from the Open Quantum Materials Database"}, "values": {"electron_mass_mₑ": 0.44, "electron_masses_by_direction_mₑ": {"in the ab plane": 0.39, "along c": 0.56}, "electron_density_of_states_mass_mₑ": 2.1, "effective_density_of_conduction_states_at_300_K_per_cm3": 7.5e+19, "conduction_bottom_at": "near k = (0.12, 0.12, 1.5)", "distance_to_the_next_conduction_band_eV": 0.0, "hole_mass_mₑ": 0.59, "hole_masses_by_direction_mₑ": {"in the ab plane": 0.45, "along c": 1.5}, "hole_density_of_states_mass_mₑ": 1.7, "effective_density_of_valence_states_at_300_K_per_cm3": 5.7e+19, "valence_top_at": "near k = (0.03, 0.01, 1.47)", "distance_to_the_next_valence_band_eV": 1.49}, "ground_state": {"method": "r²SCAN", "program": "dft", "energy_above_hull_meV_per_atom": 0, "magnetic_order": "none"}, "notes_on_the_results": {"notes": ["The remaining notes are on the crystal's structure and ground state.", "At its size, the gap in r²SCAN is typically 20 to 40% too narrow, by our tests, and can be under half the real one."]}, "run_times": {"this_property": ["r²SCAN single point with band energies, 6 runs (4 atoms, 500 k-points): from 3 s (bands at 2 k-points) to 7 s (bands at 320 k-points) on 4 vCPUs (AMD EPYC), summing to 34 s.", "BoltzTraP2, band interpolation and Boltzmann transport (4 atoms, 3 bands, 616 irreducible k-points): 10 s on 4 vCPUs (Intel Xeon).", "Together these used 2.9 vCPU-minutes."]}}